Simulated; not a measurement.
{"formula": "TaFeOsAl", "space_group": "F-43m", "property": "Mössbauer parameters", "of": {"nucleus": "189Os"}, "method": {"name": "r²SCAN", "program": "dft", "known_error": "In our tests its isomer shifts missed 5 measured ones by 0.18 mm/s on average, of a range of 5.3."}, "notes": ["The parameters are for atoms at rest. They are calculated with harder PAW data than usual. Velocities are for the γ ray of 36.2 keV.", "The isomer shift is against a source of ¹⁸⁹Ir, from the density at the nucleus by a straight line that is fitted to the measured shifts of 5 sites. So few sites, none of them in an alloy, make the known error itself unsure, and three of them are complex ions, which we calculated in salts of our own choice.", "The values leave out spin–orbit coupling.", "The remaining notes are on the crystal's structure and ground state.", "r²SCAN puts the magnetic metals Cr, Fe and Co too low in energy beside many of their compounds, so one that has been made can seem unstable, most of all where that element is among its competing phases.", "In an intermetallic compound, boride, carbide or silicide of a transition metal, the gap in r²SCAN can be too wide as well as too narrow."], "values": {"sites": {"Os": {"isomer_shift_mm_per_s": -0.59, "quadrupole_coupling_mm_per_s": 0}}}, "structure": {"cell": {"a": 6.056}, "sites": [["Ta", "4a", 0, 0, 0], ["Fe", "4c", 0.25, 0.25, 0.25], ["Os", "4d", 0.75, 0.75, 0.75], ["Al", "4b", 0.5, 0.5, 0.5]], "relaxed_in": "r²SCAN", "starting_structure": "a calculated one from the Open Quantum Materials Database"}, "ground_state": {"method": "r²SCAN", "program": "dft", "energy_above_hull_meV_per_atom": 7, "magnetic_order": "none"}, "notes_on_the_results": {"notes": ["By Löwdin's projections, Os's d orbitals hold 7.19 electrons. These counts move charge from anions to cations, so they compare only between sites with like neighbours, and to about 0.03 electron."]}, "run_times": {"this_property": ["r²SCAN single point with electric field gradients (4 atoms, 9×9×9 k-mesh, 800 eV cutoff): 6 s on 4 vCPUs (AMD EPYC).", "r²SCAN single point (4 atoms, 9×9×9 k-mesh): 6 s on 4 vCPUs (Intel Xeon).", "Together these used 48 vCPU-seconds."]}}